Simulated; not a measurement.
{"formula": "C8H6FKO3", "space_group": "P2_1/c", "property": "spin–orbit splittings at the band edges", "method": {"name": "r²SCAN with spin–orbit coupling", "program": "dft", "known_error": "In our tests on 11 semiconductors with no atom heavier than tellurium, r²SCAN's split-off energies were typically 5% under the measured ones (in Carrier and Wei, arXiv:cond-mat/0403409), while its gaps are usually too narrow, and its spin splittings have had only one test against measurement (Sakano et al., arXiv:1205.3005)."}, "notes": ["The bands, and so the gap, were made self-consistent with spin–orbit coupling, with no atom moved.", "The crystal has an inversion, which with time reversal keeps every level twofold, so no band's spins are split.", "Coordinates of k are in the reciprocal axes of the conventional cell.", "The remaining notes are on the crystal's structure and ground state.", "The gap in r²SCAN+rVV10 is typically 20 to 30% too narrow, by our tests."], "values": {"r²SCAN_gap_without_the_coupling_eV": 3.78, "r²SCAN_gap_with_the_coupling_eV": 3.78, "valence_top_at": "zone-boundary point k = (0.5, 0, 0)", "conduction_bottom_at": "zone-boundary point k = (0.5, 0, 0)", "valence_spin_splitting_meV": 0, "valence_spin_splitting_coefficient_α_eV_Å": 0, "conduction_spin_splitting_meV": 0, "conduction_spin_splitting_coefficient_α_eV_Å": 0}, "structure": {"cell": {"a": 17.627, "b": 6.784, "c": 6.664, "beta": 92.54}, "sites": [["K", "4e", 0.0643, 0.0147, 0.2422], ["H", "4e", 0.1973, 0.7382, 0.1444], ["H", "4e", 0.2337, 0.5312, 0.2802], ["H", "4e", 0.2491, 0.1839, 0.1575], ["H", "4e", 0.3262, 0.6894, 0.1466], ["H", "4e", 0.3802, 0.1796, 0.0261], ["H", "4e", 0.4544, 0.6957, 0.0107], ["C", "4e", 0.1132, 0.5271, 0.2276], ["C", "4e", 0.1925, 0.5784, 0.1612], ["C", "4e", 0.2796, 0.0008, 0.4114], ["C", "4e", 0.2946, 0.1027, 0.2352], ["C", "4e", 0.3367, 0.6078, 0.0114], ["C", "4e", 0.3672, 0.101, 0.1619], ["C", "4e", 0.4092, 0.6112, 0.937], ["C", "4e", 0.4233, -0.0052, 0.2662], ["O", "4e", 0.0768, 0.1081, 0.6387], ["O", "4e", 0.091, 0.6281, 0.3725], ["O", "4e", 0.2074, 0.0173, 0.4768], ["F", "4e", 0.4943, -0.0086, 0.1972]], "relaxed_in": "r²SCAN+rVV10", "starting_structure": "a measured one from the Crystallography Open Database"}, "ground_state": {"method": "r²SCAN+rVV10", "program": "dft", "energy_above_hull_meV_per_atom": 255, "magnetic_order": "none"}, "notes_on_the_results": {"notes": ["Without the coupling, neither edge is a threefold level that lies clear of the other bands, so no split-off energy is given.", "The remaining notes are on the crystal's structure and ground state.", "Its volume ends 5% smaller than in the measured structure from which it began. The calculation leaves out thermal and zero-point expansion."]}, "run_times": {"this_property": ["r²SCAN single point, 2 runs (76 atoms): 9 s (12 k-points) and 18 s (60 k-points) on 16 vCPUs (AMD EPYC).", "r²SCAN single point with band energies, 2 runs (76 atoms, 12 k-points): 14 s (bands at 13 k-points) and 27 s (bands at 56 k-points) on 16 vCPUs (AMD EPYC).", "r²SCAN+SOC single point with band energies (76 atoms, 12 k-points, with a search for the band edges over many further k-points): 31 s on 16 vCPUs (AMD EPYC).", "Together these used 26 vCPU-minutes."]}}